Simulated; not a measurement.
{"fragment": "Hf(N(CH3)2)3Cp(NH)", "formula": "HfC11H24N4", "abbreviations": {"Cp": "cyclopentadienyl, C5H5"}, "face": "HfN(100)", "about": "Part of a network of reactions for the thermal atomic layer deposition of HfN on itself. The slab was cut from the crystal at rev-vdW-DF2's lattice (a = 4.529 Å), and is 6.9 Å thick, with its lowest 50% of atoms held and Hf and N outermost. In rev-vdW-DF2 it had the lowest surface energy of 6 endings with the film's own formula, of 6 low-index faces that aren't polar, each in its smallest cell. In rev-vdW-DF2's tests of this slab with Cl, CO and an adatom, a finer k-mesh than the energies' moved an energy of adsorption by up to 0.02 eV (1.1%), a wider cell (where the site was the same) by 0.01 eV (0.6%), and more held layers by 0.07 eV (3.0%), where the percentages are of those energies' mean size. Its low work function can bring the program's warning of density in the vacuum, but 7.5 Å more vacuum moved the energies of NH₃, NH₂ and Br by at most 0.001 eV (0.1% of their binding). Vibrations are taken on a rigid slab, so by the reduced mass the stretch of a bond to one of its N, other than H's, can be a quarter or more too low.", "method": "Plane-wave PAW DFT. rev-vdW-DF2 made the structures and vibrations, from starts that learned potentials proposed, and r²SCAN+rVV10, optB88-vdW and RPBE are single points on those structures. optB88-vdW is close kin to rev-vdW-DF2, so their agreement shows little, and RPBE has no dispersion, so it binds large fragments too weakly. A star marks what is adsorbed. Each fragment is alone in its cell on a clean face, where a film that grows is crowded and rough. Energies are electronic, with no zero-point energy unless they say so. The slab is Hf60N60, with its lowest 60 atoms held, in a cell of 1.54 nm² by 27.5 Å, with a dipole correction. Its k-mesh is 2×2 shifted for structures and 3×3 shifted for energies, which are extrapolated from a Gaussian smearing of 0.2 eV. Each energy had a search for lower electronic states. rev-vdW-DF2's also tested for a magnet, and the other methods have spin only where it found one. Free molecules and solids were relaxed in rev-vdW-DF2 too, in cells and meshes of their own, and each method has one cutoff for them and the slab. Atoms count as bonded within 1.22 times the sum of their covalent radii plus 0.1 Å, and hollows of different stacking aren't told apart. Wavenumbers are with the slab held still, so by the reduced mass the stretch of a bond to one of its atoms is too low, by up to about half where that atom is much the lighter.", "search": "The learned potential PET-MAD relaxed 112 starts, which were made by docking it at random sites. It then tried 96 changes to the lowest. Another learned potential relaxed 144 more starts. DFT relaxed 2 of the proposed structures.", "known_errors": ["Against 9 binding energies of H, O and small molecules on Ru, Rh and Ir, derived from measurements, the mean absolute error was 0.33 eV (29% of the mean size) in rev-vdW-DF2, 0.49 (43%) in r²SCAN+rVV10, 0.33 (29%) in optB88-vdW and 0.29 (25%) in RPBE. In rev-vdW-DF2, all of them were too strong. RPBE's error is mostly that of NH₃ and two alkanes, which it binds too weakly or not at all. In rev-vdW-DF2, 7 differences between them of over 0.2 eV (0.61 on average) were 25% off, and 100% had the right sign. So rev-vdW-DF2 missed our pass mark (0.2 eV and 25%, with differences under 50% off and 85% right in sign). Trends between faces are barely tested. No measured case had a halogen, a precursor or a large ligand, or was on Mo or a compound.", "In all 26 whole reactions that were checked against tabulated enthalpies (of metal halides, carbonyls and RuO₄), all four methods put the way from the gaseous precursor to the film too far uphill, by a mean 1.6 to 1.9 eV a molecule (47% to 57% of the mean size). Their spread doesn't show this error, and how it's shared among the steps is unknown.", "A random 75 early fragments were searched again, about three times as hard and from another seed. In rev-vdW-DF2 that found a state over 0.1 eV lower (3% of a mean formation energy) in 6 of them, by at most 0.8 eV. The larger ones among them had had about 50 to 65 starts on PET-MAD, where later ones have 112."], "first_starts_that_became_something_else_on_PET-MAD": {"Hf(N(CH3)2)2Cp(NH)* + N(CH3)2*": 40, "Hf(N(CH3)2)3(NH)* + (Cp)*": 24, "Hf(CH3N(CH3)NH)(N(CH3)2)2(Cp)*": 6, "Hf(cyclo[CH(NH)CHCHCHCH])(N(CH3)2)3*": 3, "others": 4}, "formation_energy_eV": {"reaction": "Hf(solid) + 11 CH4(g) + 4 NH3(g) → Hf(N(CH3)2)3Cp(NH)* + 16 H2(g)", "rev-vdW-DF2": 4.56, "r²SCAN+rVV10": 4.85, "optB88-vdW": 3.74, "RPBE": 10.44, "range": "6.70 eV, 114% of their mean size (1.11 eV without RPBE)", "signs": "agree"}, "in_rev-vdW-DF2": {"bonded": "Hf to 4 Hf and 1 N; N to 1 Hf (×4)", "bonds_to_the_slab_Å": {"Hf1–N(s)": [2.43], "Hf1–Hf(s)": [3.4, 3.45, 3.55, 3.59], "N6–Hf(s)": [2.33], "N15–Hf(s)": [2.26], "N24–Hf(s)": [2.25], "N39–Hf(s)": [2.1]}, "own_bonds_Å": {"Hf1–N6": 2.33, "C2–N6": 1.47, "N6–C7": 1.47, "Hf1–N15": 2.64, "C11–N15": 1.46, "N15–C16": 1.47, "Hf1–N24": 2.81, "C20–N24": 1.46, "N24–C25": 1.47, "Hf1–C29": 2.56, "Hf1–C31": 2.6, "C29–C31": 1.41, "Hf1–C33": 2.62, "C31–C33": 1.41, "Hf1–C35": 2.58, "C33–C35": 1.41, "Hf1–C37": 2.54, "C29–C37": 1.42, "C35–C37": 1.42, "Hf1–N39": 2.02}, "bader_charge_e": -1.49, "bader_charges_e": {"Hf1": 2.23, "C2": 0.29, "N6": -1.18, "C7": 0.31, "C11": 0.32, "N15": -1.18, "C16": 0.3, "C20": 0.33, "N24": -1.16, "C25": 0.31, "C29": -0.14, "C31": -0.13, "C33": -0.13, "C35": -0.15, "C37": -0.16, "N39": -1.4}, "work_function_eV": {"clean": 2.87, "with_it": 2.77}, "d_band_centre_of_the_bonded_atoms_when_clean_eV": 1.44, "largest_move_of_a_slab_atom_Å": 0.25, "wavenumbers_cm-1": "54 62 67 79 85 92 106 112 137 149 155 178 185 199 207 218 233 243 244 250 258 261 267 271 273 290 300 323 341 357 417 430 441 457 482 501 509 520 561 588 595 599 731 783 792 800 837 839 876 893 896 900 906 1004 1011 1013 1015 1018 1049 1054 1056 1062 1064 1078 1081 1087 1104 1108 1110 1143 1180 1182 1188 1251 1341 1352 1357 1371 1374 1380 1381 1386 1405 1409 1412 1419 1429 1432 1438 1440 1441 1447 1449 1454 1456 1479 2571 2677 2708 2828 2832 2852 2867 2873 2873 2875 2895 2912 2914 2944 3048 3051 3081 3135 3150 3156 3160 3167 3176 3415", "poses_and_their_eV_above_it_on_the_structures_mesh": [["Hf to 4 Hf and 1 N; N to 1 Hf (×4)", 0.0], ["Hf to 4 Hf and 1 N; N to 1 Hf (×3); C to 1 Hf", 0.45]], "structure_Å": "Hf1 0.00 0.00 2.67; C2 2.49 2.25 2.77; H3 2.85 3.24 2.41; H4 3.17 1.48 2.40; H5 2.58 2.27 3.87; N6 1.12 2.01 2.30; C7 0.35 3.19 2.75; H8 0.79 4.12 2.31; H9 0.41 3.33 3.84; H10 -0.70 3.10 2.46; C11 2.04 -2.68 2.86; H12 1.04 -3.06 2.68; H13 2.23 -2.70 3.95; H14 2.77 -3.42 2.42; N15 2.22 -1.36 2.27; C16 3.56 -0.95 2.70; H17 3.92 -0.06 2.16; H18 3.62 -0.70 3.78; H19 4.29 -1.77 2.53; C20 -2.84 -2.07 2.70; H21 -2.97 -2.28 3.79; H22 -3.14 -1.05 2.49; H23 -3.58 -2.78 2.22; N24 -1.48 -2.34 2.25; C25 -1.19 -3.70 2.73; H26 -0.28 -4.12 2.28; H27 -2.03 -4.38 2.49; H28 -1.07 -3.75 3.84; C29 -1.25 -0.35 4.87; H30 -2.30 -0.63 4.81; C31 -0.76 0.97 4.97; H32 -1.35 1.88 4.96; C33 0.65 0.90 5.05; H34 1.32 1.75 5.17; C35 1.04 -0.46 4.99; H36 2.05 -0.83 5.06; C37 -0.14 -1.24 4.88; H38 -0.18 -2.32 4.85; N39 -1.74 0.90 2.19; H40 -2.43 1.26 2.86; Hf(s) -1.97 1.03 0.11; Hf(s) 1.16 1.82 -0.02; Hf(s) -1.19 -2.12 0.03; Hf(s) 1.96 -1.32 0.03; N(s) 0.01 -0.16 0.24"}, "run_times": ["a search for a fragment's poses with the learned potential PET-MAD (160 atoms): 2,202 s on 16 vCPUs (Intel Xeon).", "relaxations with a learned potential, and not DFT (160 atoms): 40 s on one shared H100.", "rev-vdW-DF2 relaxation of a slab, 3 runs (120 to 160 atoms): 125 to 1,707 s each on 16 vCPUs (AMD EPYC, Intel Xeon).", "a run of the DFT code that needed more memory, 2 runs (120 to 160 atoms): 345 to 448 s each on 16 vCPUs (AMD EPYC, Intel Xeon).", "rev-vdW-DF2 single point on a slab, with a search for lower electronic states, 2 runs (120 to 160 atoms): 725 to 1,102 s each on 32 vCPUs (AMD EPYC, Intel Xeon).", "r²SCAN+rVV10 single point on a slab, with a search for lower electronic states, 2 runs (120 to 160 atoms): 994 to 1,663 s each on 16 vCPUs (Intel Xeon).", "optB88-vdW single point on a slab, with a search for lower electronic states, 2 runs (120 to 160 atoms): 314 to 323 s each on 16 vCPUs (AMD EPYC, Intel Xeon).", "RPBE single point on a slab, with a search for lower electronic states, 2 runs (120 to 160 atoms): 203 to 226 s each on 16 vCPUs (AMD EPYC, Intel Xeon).", "rev-vdW-DF2 single point on a slab, with a search for lower electronic states (120 atoms): 122 s on 16 vCPUs (AMD EPYC).", "rev-vdW-DF2 force constants of an adsorbate by finite differences in the DFT code, 7 runs (160 atoms): 1,620 to 4,173 s each on 16 vCPUs (AMD EPYC, Intel Xeon)."]}